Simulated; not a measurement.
{"material": "C2/m CuAl(001) on I4/mmm TiAl₃(001)", "family": "joints between two conductors", "design": {"substrate": "TiAl3", "film": "CuAl", "fit": 1}, "method": "One abrupt interface between two stoichiometric slabs in vacuum, at 0 K, with the film strained to the substrate. Indices are on the axes of each space group's standard setting. Each crystal was relaxed beforehand in r²SCAN+rVV10 in VASP. The learned potential PET-MAD ranked its faces and endings, and with D3 chose the arrangement, and but for magnetic metals and some other magnets set the film's thinning and inner displacements and each slab's far face, which DFT holds as they are. r²SCAN+rVV10 in our DFT code (PAW, 480 eV, dipole correction) relaxed up to 6 Å on each side of the interface, and the same atoms of each slab alone, for up to three pairs of endings. The values are those of the pair with the highest work of separation less the cost of its two cuts, which is the potential's less what the bare slabs gain in DFT.", "check_against_measurements": {"summary": "The works were compared with published values for 30 pairs. The 6 pairs of solid elements, whose values rest on estimated surface energies, were 0.27 J/m² off (root mean square), but the 24 of a metal on a carbide, nitride or boride, mostly measured as liquid drops and then raised by 28% (the median by which the solid metals' calculated surface energies exceed their liquids' measured surface tensions), were 1.3 J/m² too high on average, and their differences hardly beat predicting none (1.15 against 1.26 J/m²). The work functions of 41 faces, nearly all of elements, were 0.31 eV off, and 0.11 eV too low on average. Works between other compounds, and the distance, are unchecked. About a fifth of the library was added after this comparison: most of its magnets, ordered alloys and semimetals, every crystal of over 24 atoms, and those with Pr, Nd or a noble gas.", "properties": {"work of separation": {"bar": "missed, with an error in a change of 1.18 J/m², against a bar of 0.45 and 1.44 for predicting no change", "least_change_taken_as_resolved": "1.45 J/m²"}, "contact potential": {"bar": "missed, with an error in a change of 0.41 eV, against a bar of 0.30 and 0.82 for predicting no change", "least_change_taken_as_resolved": "0.45 eV"}}}, "warnings": ["Nothing tests how far the two crystals would react in time, or whether this interface could be grown. Other faces, endings or oxygen contents can give very different values."], "substrate": {"formula": "TiAl3", "space_group": "I4/mmm", "lattice_lengths_A": [3.816, 3.816, 8.548], "face": "(001)", "cells_in_the_ending": 1, "outer_planes_before_relaxing": "TiAl, Al₂ at 2.1 Å", "on_the_relaxed_bare_face": "each element's outermost atom lies at a depth of 0.0 Å for Al and 0.1 Å for Ti", "bare_work_function_eV": 4.35}, "film": {"formula": "CuAl", "space_group": "C2/m", "lattice_lengths_A": [11.932, 4.062, 6.834], "face": "(001)", "cells_in_the_ending": 1, "outer_planes_before_relaxing": "Cu₂, Al₂ at 1.4 Å, Al at 1.7 Å, Cu₂ at 3.0 Å", "on_the_relaxed_bare_face": "each element's outermost atom lies at a depth of 0.0 Å for Cu and 1.1 Å for Al", "note": "The lattice lengths are the unstrained crystal's, and the bare levels the strained film's.", "bare_work_function_eV": 4.46}, "fit": "3 cells of CuAl(001) on 5 of TiAl₃(001), with [130] along [120], in 72.8 Å² and 150 atoms; the film is strained by +1.1% and −1.0% in the plane and −0.1% along its normal", "values": {"work_of_separation_J_per_m2": 3.02, "shortest_distance_across_A": 2.35, "contact_potential_eV": 0.11}, "standard_errors": {"work_of_separation_J_per_m2": 0.04, "contact_potential_eV": 0.18, "shortest_distance_across_A": 0.01}, "definitions": {"work_of_separation_J_per_m2": "The energy to part the interface into two relaxed slabs, with the film still strained.", "shortest_distance_across_A": "The shortest distance between an atom of the substrate and one of the film.", "contact_potential_eV": "The film's work function less the substrate's, on the bare faces that join.", "standard_errors": "Rough allowances for tied endings, a field in a slab, charge in r²SCAN's bands or a semimetal's gap on the k-mesh. They aren't statistical, and leave out the method's own error."}, "search": ["the learned potential PET-MAD, with D3's dispersion, relaxed 96 placings of 6 pairs of endings, and has a work of separation of 3.20 J/m² for this one", "TiAl₃ ends, before relaxing and in one cell of its face, in TiAl, Al₂ at 2.1 Å", "CuAl ends, before relaxing and in one cell of its face, in Cu₂, Al₂ at 1.4 Å, Al at 1.7 Å, Cu₂ at 3.0 Å"], "other_endings": ["in the same DFT with CuAl ending in Cu₂, CuAl₂ at 1.3 Å, Cu₂ at 2.7 Å, which ranks 0.04 J/m² behind: contact potential +0.46 eV and work of separation 3.11 J/m², with a bare work function of 4.81 eV for CuAl and Cu–Al nearest across (its joined cell's furthest atom, of Al, moved 0.42 Å)", "in the same DFT with TiAl₃ ending in Al₂, TiAl at 2.1 Å and CuAl ending in Cu₂, CuAl₂ at 1.3 Å, Cu₂ at 2.7 Å, which ranks 0.31 J/m² behind: contact potential +0.58 eV and work of separation 2.82 J/m², with a bare work function of 4.23 eV for TiAl₃, a bare work function of 4.81 eV for CuAl and Cu–Al nearest across (its joined cell's furthest atom, of Cu, moved 1.09 Å)", "another pair of endings ties with the first, in this ranking or in the potential's alone, so its values could have come first"], "bonding": "shortest distance across 2.35 Å (Cu–Al, the film's atom first); contacts within 1.17 times their covalent radii and 0.7 Å of both atoms' shortest: Cu–Al 11.0 per nm² at 2.35–2.74 Å, Cu–Ti 11.0 per nm² at 2.45–2.96 Å, Al–Ti 4.1 per nm² at 3.18–3.28 Å", "structure": {"cell_A": [[3.816, 7.631, 0.0], [-7.631, 3.816, 0.0], [0.0, 0.0, 40.96]], "symbols": "Al Al Ti Al Al Al Ti Al Al Al Ti Al Al Al Ti Al Al Al Ti Al Al Al Ti Al Al Al Ti Al Al Al Ti Al Al Al Ti Al Al Al Ti Al Al Al Ti Al Al Al Ti Al Al Al Ti Al Al Al Ti Al Al Al Ti Al Al Cu Al Cu Cu Al Al Al Cu Cu Al Cu Al Cu Cu Al Al Al Cu Cu Al Cu Al Cu Cu Al Al Al Cu Cu Al Cu Al Cu Cu Al Al Al Cu Cu Al Cu Al Cu Cu Al Al Al Cu Cu Al Cu Al Cu Cu Al Al Al Cu Cu Al Cu Al Cu Cu Al Al Al Cu Cu Al Cu Al Cu Cu Al Al Al Cu Cu Al Cu Al Cu Cu Al Al Al Cu Cu", "substrate_atoms": 60, "positions_from_the_learned_potential_A": [[-1.91, 7.63, 6.67], [0.0, 5.72, 6.67], [0.0, 7.63, 8.71], [-1.91, 5.72, 8.76], [-0.0, 5.72, 10.85], [-1.91, 7.63, 10.85], [-1.9, 5.72, 12.97], [0.0, 7.64, 12.97], [-1.88, 7.67, 15.11], [0.03, 5.72, 15.09], [-3.88, 3.93, 17.14], [-1.82, 5.73, 16.96], [-5.73, 3.82, 6.67], [-3.82, 1.91, 6.67], [-3.81, 3.81, 8.71], [-1.91, 9.54, 8.76], [-0.0, 9.54, 10.85], [-5.72, 3.82, 10.85], [-1.91, 9.54, 12.98], [-3.82, 3.81, 12.96], [-5.76, 3.78, 15.11], [-0.04, 9.56, 15.09], [-3.74, 7.5, 17.13], [-1.92, 9.54, 17.45], [1.91, 3.82, 6.67], [-3.82, 5.72, 6.67], [-3.81, 7.63, 8.71], [-5.72, 5.72, 8.76], [-3.82, 5.72, 10.85], [1.91, 3.82, 10.85], [-5.74, 5.72, 12.97], [-3.81, 7.63, 12.96], [-5.73, 7.62, 15.07], [-3.82, 5.72, 15.04], [3.73, 7.61, 17.34], [-5.81, 5.71, 17.02], [1.91, 7.63, 6.67], [-3.82, 9.54, 6.67], [-3.81, 11.45, 8.71], [1.91, 5.72, 8.76], [-3.82, 9.54, 10.85], [1.91, 7.63, 10.85], [1.9, 5.72, 12.98], [-3.82, 11.44, 12.98], [1.9, 7.63, 15.11], [-3.79, 9.52, 15.09], [-0.0, 3.82, 17.49], [1.98, 5.62, 17.0], [-1.91, 3.82, 6.67], [0.0, 1.91, 6.67], [0.0, 3.81, 8.71], [-1.91, 1.91, 8.76], [-0.0, 1.91, 10.85], [-1.91, 3.82, 10.85], [-1.9, 1.91, 12.98], [0.0, 3.82, 12.96], [-1.9, 3.83, 15.06], [-0.02, 1.91, 15.1], [0.06, 7.67, 17.34], [-1.99, 2.01, 16.98], [0.35, 8.27, 34.29], [-0.35, 5.92, 34.27], [-3.57, 11.2, 34.13], [1.77, 6.62, 33.14], [-1.21, 1.39, 33.07], [-0.45, 5.88, 31.79], [0.85, 8.44, 31.55], [3.37, 7.16, 31.29], [-0.96, 7.84, 30.1], [1.22, 6.44, 30.05], [0.26, 1.88, 28.8], [3.33, 7.14, 28.78], [1.31, 8.59, 28.75], [-0.92, 7.84, 27.5], [1.28, 6.47, 27.42], [3.29, 7.12, 26.2], [-0.52, 5.86, 25.97], [0.76, 8.42, 25.74], [-1.04, 1.44, 24.52], [-6.48, 3.88, 24.44], [2.71, 6.94, 23.22], [0.71, 8.38, 23.2], [-0.03, 6.02, 23.11], [-1.01, 1.47, 21.89], [-6.44, 3.88, 21.93], [0.59, 8.26, 20.71], [3.29, 7.13, 20.42], [-0.58, 5.8, 20.09], [1.45, 6.45, 19.14], [-1.52, 1.24, 19.13], [1.62, 4.46, 34.29], [0.93, 2.1, 34.27], [-2.3, 7.39, 34.13], [-4.59, 6.62, 33.14], [-3.75, 9.02, 33.07], [0.82, 2.07, 31.79], [2.12, 4.62, 31.55], [-2.99, 7.16, 31.29], [0.31, 4.02, 30.1], [-5.14, 6.44, 30.05], [-2.29, 9.51, 28.8], [-3.03, 7.14, 28.78], [-5.04, 8.59, 28.75], [0.36, 4.03, 27.5], [-5.08, 6.47, 27.42], [-3.07, 7.12, 26.2], [0.75, 2.05, 25.97], [2.03, 4.61, 25.74], [-3.59, 9.07, 24.52], [-1.4, 7.7, 24.44], [-3.64, 6.93, 23.19], [1.98, 4.57, 23.18], [-6.38, 6.04, 23.14], [-3.57, 9.08, 21.93], [-1.42, 7.68, 21.93], [1.89, 4.5, 20.64], [-3.05, 7.21, 20.25], [0.64, 1.96, 20.08], [-5.0, 6.49, 19.11], [-3.98, 9.08, 19.03], [-4.73, 4.46, 34.29], [-1.62, 9.74, 34.27], [-1.02, 3.57, 34.13], [-3.32, 2.81, 33.14], [-2.48, 5.21, 33.07], [-1.72, 9.7, 31.79], [-4.24, 4.62, 31.55], [-1.72, 3.34, 31.29], [-6.05, 4.02, 30.1], [-3.87, 2.62, 30.05], [-1.01, 5.7, 28.8], [-1.75, 3.33, 28.78], [-3.77, 4.78, 28.75], [-6.0, 4.03, 27.5], [-3.81, 2.65, 27.42], [-1.8, 3.3, 26.2], [-1.79, 9.68, 25.97], [-4.33, 4.61, 25.74], [-2.32, 5.25, 24.52], [-0.12, 3.88, 24.44], [-2.36, 3.13, 23.18], [-4.37, 4.58, 23.16], [-1.27, 9.84, 23.18], [-2.31, 5.27, 21.81], [-0.14, 3.86, 21.89], [-4.49, 4.49, 20.57], [-1.82, 3.31, 20.26], [-1.86, 9.67, 20.29], [-3.72, 2.39, 19.04], [-2.74, 5.17, 19.07]], "relaxed_positions_A": [[-1.91, 7.63, 6.67], [0.0, 5.72, 6.67], [0.0, 7.63, 8.71], [-1.91, 5.72, 8.76], [-0.0, 5.72, 10.85], [-1.91, 7.63, 10.85], [-1.9, 5.72, 12.97], [0.0, 7.64, 12.97], [-1.88, 7.67, 15.09], [0.03, 5.73, 15.06], [-3.9, 3.94, 17.15], [-1.8, 5.72, 16.95], [-5.73, 3.82, 6.67], [-3.82, 1.91, 6.67], [-3.81, 3.81, 8.71], [-1.91, 9.54, 8.76], [-0.0, 9.54, 10.85], [-5.72, 3.82, 10.85], [-1.91, 9.54, 12.98], [-3.83, 3.81, 12.96], [-5.77, 3.78, 15.1], [-0.04, 9.56, 15.08], [-3.71, 7.5, 17.15], [-1.91, 9.55, 17.47], [1.91, 3.82, 6.67], [-3.82, 5.72, 6.67], [-3.81, 7.63, 8.71], [-5.72, 5.72, 8.76], [-3.82, 5.72, 10.85], [1.91, 3.82, 10.85], [-5.74, 5.72, 12.97], [-3.81, 7.63, 12.96], [-5.73, 7.62, 15.05], [-3.83, 5.72, 15.05], [3.72, 7.59, 17.35], [-5.82, 5.73, 17.02], [1.91, 7.63, 6.67], [-3.82, 9.54, 6.67], [-3.81, 11.45, 8.71], [1.91, 5.72, 8.76], [-3.82, 9.54, 10.85], [1.91, 7.63, 10.85], [1.9, 5.71, 12.97], [-3.82, 11.44, 12.97], [1.91, 7.62, 15.1], [-3.79, 9.52, 15.09], [-0.03, 3.8, 17.56], [1.95, 5.61, 17.02], [-1.91, 3.82, 6.67], [0.0, 1.91, 6.67], [0.0, 3.81, 8.71], [-1.91, 1.91, 8.76], [-0.0, 1.91, 10.85], [-1.91, 3.82, 10.85], [-1.9, 1.91, 12.97], [-0.0, 3.81, 12.95], [-1.91, 3.82, 15.04], [-0.02, 1.91, 15.08], [0.06, 7.66, 17.32], [-1.99, 2.0, 16.97], [0.33, 8.27, 34.41], [-0.37, 5.91, 34.38], [-3.59, 11.2, 34.24], [1.75, 6.62, 33.25], [-1.23, 1.38, 33.19], [-0.47, 5.88, 31.91], [0.83, 8.43, 31.67], [3.35, 7.15, 31.41], [-0.98, 7.83, 30.21], [1.2, 6.43, 30.16], [0.24, 1.88, 28.92], [3.31, 7.14, 28.89], [1.3, 8.59, 28.86], [-0.93, 7.84, 27.62], [1.26, 6.46, 27.53], [3.27, 7.11, 26.31], [-0.54, 5.86, 26.09], [0.74, 8.42, 25.86], [-1.06, 1.43, 24.64], [-6.5, 3.87, 24.55], [2.73, 6.94, 23.29], [0.7, 8.39, 23.3], [-0.07, 6.01, 23.22], [-1.01, 1.46, 21.97], [-6.42, 3.89, 21.99], [0.6, 8.28, 20.74], [3.3, 7.14, 20.47], [-0.57, 5.79, 20.12], [1.45, 6.49, 19.16], [-1.49, 1.25, 19.14], [1.61, 4.45, 34.41], [0.91, 2.1, 34.38], [-2.32, 7.38, 34.24], [-4.61, 6.62, 33.25], [-3.77, 9.02, 33.19], [0.8, 2.06, 31.91], [2.1, 4.61, 31.67], [-3.01, 7.15, 31.41], [0.29, 4.01, 30.21], [-5.16, 6.43, 30.16], [-2.31, 9.51, 28.92], [-3.04, 7.14, 28.89], [-5.06, 8.59, 28.86], [0.34, 4.02, 27.62], [-5.1, 6.46, 27.53], [-3.09, 7.11, 26.31], [0.73, 2.04, 26.09], [2.01, 4.6, 25.86], [-3.61, 9.06, 24.64], [-1.42, 7.69, 24.55], [-3.62, 6.94, 23.25], [1.97, 4.57, 23.28], [-6.42, 6.02, 23.25], [-3.56, 9.08, 22.01], [-1.4, 7.69, 21.99], [1.92, 4.51, 20.68], [-3.01, 7.22, 20.27], [0.64, 2.0, 20.11], [-4.97, 6.51, 19.12], [-3.97, 9.09, 19.04], [-4.75, 4.45, 34.41], [-1.64, 9.73, 34.38], [-1.04, 3.57, 34.24], [-3.34, 2.8, 33.25], [-2.5, 5.2, 33.19], [-1.74, 9.69, 31.91], [-4.26, 4.61, 31.67], [-1.74, 3.33, 31.41], [-6.07, 4.01, 30.21], [-3.89, 2.62, 30.16], [-1.03, 5.69, 28.92], [-1.77, 3.32, 28.89], [-3.79, 4.77, 28.86], [-6.02, 4.02, 27.62], [-3.83, 2.65, 27.53], [-1.82, 3.29, 26.31], [-1.81, 9.67, 26.09], [-4.35, 4.6, 25.86], [-2.33, 5.25, 24.64], [-0.14, 3.87, 24.55], [-2.34, 3.14, 23.25], [-4.37, 4.58, 23.26], [-1.31, 9.84, 23.29], [-2.31, 5.27, 21.87], [-0.11, 3.88, 21.95], [-4.49, 4.51, 20.59], [-1.81, 3.32, 20.31], [-1.85, 9.7, 20.33], [-3.7, 2.43, 19.07], [-2.73, 5.17, 19.07]], "largest_force_eV_per_A": 0.019}, "run_times": ["structure search with the learned potential PET-MAD and D3 (150 atoms): 348 s on 16 vCPUs (AMD EPYC).", "r²SCAN+rVV10 relaxation of a slab in our DFT code, 7 runs (60 to 150 atoms): 20 to 347 s each on 16 vCPUs (AMD EPYC, Intel Xeon).", "r²SCAN+rVV10 single point of a slab in our DFT code, 7 runs (60 to 150 atoms): 27 to 487 s each on 16 vCPUs (AMD EPYC, Intel Xeon)."]}